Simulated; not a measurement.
{"material": "Ag(001) on Si-ended W₅Si₃(110) (W₅Si₃ structure)", "family": "metal films on silicides and a germanide", "design": {"metal": "Ag(001)", "substrate": "W5Si3(110):Si"}, "interface": "Ag(001) on Si-ended W₅Si₃(110) (W₅Si₃ structure)", "metal_structure": "fcc", "model": "A clean film on a clean face, at 0 K. It is strained to a common cell with at least six of its atoms to a layer, and never to a smaller one or a multiple of that, even where the two lattices match, so it usually meets the face at many different sites. The work of adhesion is the work to part them, or twice the metal's surface energy if that is less. The contact angle follows from it by the Young–Dupré equation.", "method": "r²SCAN+rVV10 with PAW at 450 eV, in the DFT code. The learned potential PET-MAD searched for the face's reconstruction and the film's placing, and DFT relaxed the lowest that it found, with the ceramic's lower half held and the film's outer layers rigid. There is no dipole correction. Each material's crystal and surface energy, and an insulator's band edges, were calculated once beforehand, and aren't among this design's timed runs.", "check_against_measurements": {"summary": "No measurement of wetting was found for these crystals, so the values are unchecked. On insulating oxides and halides, the same method's changes were 0.73 J/m² off, against 0.84 for predicting none.", "properties": {}}, "known_limit": "The work to part is the strained film's, while the metal's surface energy is the unstrained one. The contact angle, the cap on the work of adhesion and any interface energy therefore mix the two, and may be biased where the strain changes the film's area by over 5%, as it does in this cell. The size of that bias wasn't calculated.", "warnings": ["This face's ending names its highest atoms, or an ionic crystal's highest cation, which needn't make up its whole outer plane."], "work_of_adhesion_J_per_m2": 2.02, "work_to_part_J_per_m2": 2.02, "work_to_part_before_sides_relax_J_per_m2": 2.18, "work_to_part_by_PET_MAD_J_per_m2": 1.41, "given_back_as_sides_relax_J_per_m2": {"film": 0.13, "ceramic": 0.03}, "contact_angle_degrees": 56, "metal_surface_energy_J_per_m2": 1.29, "ceramic_surface_energy_mean_of_both_faces_J_per_m2": 2.75, "first_layer_above_highest_ceramic_atom_angstrom": 1.89, "first_layer_to_nearest_ceramic_atom": {"Ag–W": {"least_angstrom": 2.91, "mean_angstrom": 3.36, "film_atoms": 17, "film_atoms_near_the_least": 7, "near_means_within_angstrom": 0.35}, "Ag–Si": {"least_angstrom": 2.43, "mean_angstrom": 2.69, "film_atoms": 17, "film_atoms_near_the_least": 11, "near_means_within_angstrom": 0.35}}, "in_the_top_angstrom_of_a_cell_of_the_bare_face": "3 Si", "area_angstrom2": 133.9, "film_principal_strains": [-0.0168, -0.0354], "angle_as_laid_between_film_shortest_in_plane_bond_and_face_shortest_repeat_degrees": 8.2, "k_mesh": [3, 2, 1], "crystals": ["W₅Si₃ is indexed in I4/mcm, with a = 9.601 Å, c = 4.930 Å, as DFT relaxed it. It started from the Materials Project's entry mp-31219, which PET-MAD relaxed first."], "structure_relaxed_by_PET_MAD": {"cell_angstrom": [[-8.905, -4.634, 0.0], [2.174, -13.903, 0.0], [0.0, 0.0, 32.002]], "elements": ["W", "W", "W", "W", "W", "W", "W", "W", "Si", "Si", "Si", "Si", "W", "W", "W", "W", "W", "W", "W", "W", "Si", "Si", "Si", "Si", "Si", "Si", "Si", "Si", "W", "W", "W", "W", "W", "W", "W", "W", "W", "W", "W", "W", "W", "W", "W", "W", "Si", "Si", "Si", "Si", "W", "W", "W", "W", "W", "W", "W", "W", "Si", "Si", "Si", "Si", "Si", "Si", "Si", "Si", "W", "W", "W", "W", "W", "W", "W", "W", "Si", "Si", "Si", "Si", "W", "W", "W", "W", "W", "W", "W", "W", "Si", "Si", "Si", "Si", "Si", "Si", "Si", "Si", "W", "W", "W", "W", "W", "W", "W", "W", "W", "W", "W", "W", "W", "W", "W", "W", "Si", "Si", "Si", "Si", "W", "W", "W", "W", "W", "W", "W", "W", "Si", "Si", "Si", "Si", "Si", "Si", "Si", "Si", "Ag", "Ag", "Ag", "Ag", "Ag", "Ag", "Ag", "Ag", "Ag", "Ag", "Ag", "Ag", "Ag", "Ag", "Ag", "Ag", "Ag", "Ag", "Ag", "Ag", "Ag", "Ag", "Ag", "Ag", "Ag", "Ag", "Ag", "Ag", "Ag", "Ag", "Ag", "Ag", "Ag", "Ag", "Ag", "Ag", "Ag", "Ag", "Ag", "Ag", "Ag", "Ag", "Ag", "Ag", "Ag", "Ag", "Ag", "Ag", "Ag", "Ag", "Ag", "Ag", "Ag", "Ag", "Ag", "Ag", "Ag", "Ag", "Ag", "Ag", "Ag", "Ag", "Ag", "Ag", "Ag", "Ag", "Ag", "Ag"], "positions_angstrom": [[0.294, -5.353, 5.769], [-6.928, -5.353, 5.769], [-3.072, -14.622, 5.769], [-1.389, -9.987, 5.769], [-6.187, -10.868, 5.77], [-4.504, -6.233, 5.77], [-2.821, -1.599, 5.77], [1.035, -10.868, 5.77], [0.666, -8.111, 5.5], [-6.556, -8.111, 5.5], [-4.874, -3.477, 5.5], [-1.017, -12.746, 5.5], [-5.973, -13.568, 6.568], [-4.29, -8.934, 6.568], [-2.607, -4.3, 6.568], [1.25, -13.568, 6.568], [-1.599, -7.289, 6.569], [0.084, -2.654, 6.569], [-4.965, -16.557, 6.569], [-3.282, -11.923, 6.569], [-0.653, -5.01, 7.984], [-7.876, -5.01, 7.984], [-4.019, -14.278, 7.984], [-2.336, -9.644, 7.984], [-5.235, -11.211, 7.984], [-3.552, -6.577, 7.984], [-1.869, -1.943, 7.984], [-6.918, -15.846, 7.984], [1.085, -6.959, 7.965], [-6.137, -6.959, 7.965], [-4.454, -2.325, 7.965], [-0.598, -11.594, 7.965], [0.249, -9.26, 7.967], [-6.973, -9.26, 7.967], [-5.29, -4.625, 7.967], [-1.434, -13.894, 7.967], [-1.571, -7.298, 9.3], [0.112, -2.663, 9.3], [-4.937, -16.566, 9.3], [-3.254, -11.932, 9.3], [-6.001, -13.557, 9.299], [-4.318, -8.922, 9.299], [-2.635, -4.288, 9.299], [1.222, -13.557, 9.299], [0.667, -8.109, 10.248], [-6.556, -8.109, 10.248], [-4.873, -3.475, 10.248], [-1.016, -12.743, 10.248], [-6.11, -10.895, 10.334], [-4.427, -6.26, 10.334], [-2.744, -1.626, 10.334], [1.112, -10.895, 10.334], [0.22, -5.326, 10.335], [-7.002, -5.326, 10.335], [-3.146, -14.594, 10.335], [-1.463, -9.96, 10.335], [-3.786, -10.427, 11.352], [-2.104, -5.793, 11.352], [-0.421, -1.159, 11.352], [-5.469, -15.062, 11.352], [-4.628, -12.744, 11.352], [-2.945, -8.11, 11.352], [-1.262, -3.476, 11.352], [-6.311, -17.379, 11.352], [-0.62, -7.644, 12.365], [-7.84, -7.643, 12.368], [-3.987, -16.912, 12.371], [-2.307, -12.28, 12.37], [-6.946, -13.211, 12.372], [-5.266, -8.578, 12.374], [-3.587, -3.945, 12.368], [0.272, -13.212, 12.367], [-7.394, -10.429, 12.467], [-5.717, -5.799, 12.469], [-1.865, -15.067, 12.465], [-0.177, -10.431, 12.462], [-5.142, -11.244, 13.395], [-3.466, -6.61, 13.387], [-1.784, -1.976, 13.384], [-6.826, -15.879, 13.389], [-0.739, -4.974, 13.384], [-7.963, -4.975, 13.391], [-4.114, -14.244, 13.398], [-2.431, -9.61, 13.392], [-1.487, -7.324, 14.766], [0.195, -2.686, 14.769], [-4.852, -16.607, 14.785], [-3.168, -11.972, 14.789], [-6.09, -13.524, 14.791], [-4.406, -8.887, 14.79], [-2.717, -4.268, 14.767], [1.139, -13.536, 14.768], [0.245, -9.274, 14.738], [-6.976, -9.271, 14.755], [-5.296, -4.643, 14.753], [-1.441, -13.915, 14.745], [-7.815, -11.578, 14.751], [-6.136, -6.947, 14.763], [-2.281, -16.223, 14.752], [-0.596, -11.584, 14.74], [-0.676, -4.987, 16.122], [-7.906, -4.992, 16.146], [-4.052, -14.28, 16.142], [-2.362, -9.638, 16.121], [-5.207, -11.214, 16.144], [-3.522, -6.597, 16.143], [-1.842, -1.965, 16.128], [-6.891, -15.859, 16.125], [-7.4, -10.427, 17.191], [-5.71, -5.79, 17.204], [-1.856, -15.066, 17.184], [-0.173, -10.431, 17.176], [-7.0, -13.194, 17.148], [-5.303, -8.565, 17.162], [-3.607, -3.94, 17.103], [0.232, -13.211, 17.097], [-0.581, -7.655, 17.096], [-7.823, -7.649, 17.111], [-3.956, -16.931, 17.147], [-2.255, -12.302, 17.143], [-4.627, -12.747, 18.134], [-2.907, -8.141, 18.142], [-1.266, -3.487, 18.14], [-6.348, -17.358, 18.155], [-3.757, -10.452, 18.126], [-2.086, -5.831, 18.135], [-0.437, -1.133, 18.153], [-5.496, -15.042, 18.133], [-11.271, -21.936, 19.807], [-3.612, -19.821, 20.006], [-7.202, -20.942, 20.308], [-4.795, -22.335, 19.792], [-2.373, -23.512, 20.296], [-8.783, -23.211, 20.317], [-6.278, -24.741, 19.841], [-3.755, -25.98, 20.2], [-1.162, -27.492, 20.165], [-10.001, -25.694, 20.381], [-7.552, -27.184, 19.965], [-5.059, -28.415, 20.059], [-2.58, -29.928, 20.264], [-8.831, -29.662, 20.074], [-6.36, -30.909, 19.972], [-6.061, -18.448, 20.373], [-9.733, -19.517, 19.845], [-2.782, -15.423, 22.236], [-4.115, -17.856, 22.311], [-7.983, -18.957, 22.33], [-5.416, -20.332, 22.354], [-3.022, -21.685, 22.329], [-9.28, -21.375, 22.308], [-6.733, -22.8, 22.298], [-4.343, -24.135, 22.247], [-1.812, -25.5, 22.326], [-10.624, -23.827, 22.341], [-8.048, -25.214, 22.323], [-5.642, -26.593, 22.259], [-3.129, -27.953, 22.318], [-9.357, -27.692, 22.34], [-6.935, -29.044, 22.193], [-4.503, -30.377, 22.335], [-8.22, -31.502, 22.258], [-11.151, -21.953, 24.464], [-3.562, -19.772, 24.464], [-7.356, -20.862, 24.464], [-4.877, -22.226, 24.464], [-2.398, -23.588, 24.464], [-8.672, -23.316, 24.464], [-6.193, -24.679, 24.464], [-3.714, -26.042, 24.464], [-1.235, -27.405, 24.464], [-9.988, -25.769, 24.464], [-7.509, -27.132, 24.464], [-5.03, -28.496, 24.464], [-2.551, -29.858, 24.464], [-8.825, -29.586, 24.464], [-6.346, -30.949, 24.464], [-6.041, -18.409, 24.464], [-9.835, -19.499, 24.464], [-2.827, -15.41, 26.502], [-4.143, -17.864, 26.502], [-7.938, -18.954, 26.502], [-5.459, -20.317, 26.502], [-2.98, -21.68, 26.502], [-9.254, -21.408, 26.502], [-6.775, -22.771, 26.502], [-4.296, -24.134, 26.502], [-1.817, -25.497, 26.502], [-10.57, -23.861, 26.502], [-8.091, -25.224, 26.502], [-5.612, -26.587, 26.502], [-3.133, -27.95, 26.502], [-9.406, -27.678, 26.502], [-6.927, -29.041, 26.502], [-4.448, -30.404, 26.502], [-8.243, -31.494, 26.502]]}, "structure_relaxed_by_DFT": {"cell_angstrom": [[-8.905, -4.634, 0.0], [2.174, -13.903, 0.0], [0.0, 0.0, 32.002]], "elements": ["W", "W", "W", "W", "W", "W", "W", "W", "Si", "Si", "Si", "Si", "W", "W", "W", "W", "W", "W", "W", "W", "Si", "Si", "Si", "Si", "Si", "Si", "Si", "Si", "W", "W", "W", "W", "W", "W", "W", "W", "W", "W", "W", "W", "W", "W", "W", "W", "Si", "Si", "Si", "Si", "W", "W", "W", "W", "W", "W", "W", "W", "Si", "Si", "Si", "Si", "Si", "Si", "Si", "Si", "W", "W", "W", "W", "W", "W", "W", "W", "Si", "Si", "Si", "Si", "W", "W", "W", "W", "W", "W", "W", "W", "Si", "Si", "Si", "Si", "Si", "Si", "Si", "Si", "W", "W", "W", "W", "W", "W", "W", "W", "W", "W", "W", "W", "W", "W", "W", "W", "Si", "Si", "Si", "Si", "W", "W", "W", "W", "W", "W", "W", "W", "Si", "Si", "Si", "Si", "Si", "Si", "Si", "Si", "Ag", "Ag", "Ag", "Ag", "Ag", "Ag", "Ag", "Ag", "Ag", "Ag", "Ag", "Ag", "Ag", "Ag", "Ag", "Ag", "Ag", "Ag", "Ag", "Ag", "Ag", "Ag", "Ag", "Ag", "Ag", "Ag", "Ag", "Ag", "Ag", "Ag", "Ag", "Ag", "Ag", "Ag", "Ag", "Ag", "Ag", "Ag", "Ag", "Ag", "Ag", "Ag", "Ag", "Ag", "Ag", "Ag", "Ag", "Ag", "Ag", "Ag", "Ag", "Ag", "Ag", "Ag", "Ag", "Ag", "Ag", "Ag", "Ag", "Ag", "Ag", "Ag", "Ag", "Ag", "Ag", "Ag", "Ag", "Ag"], "positions_angstrom": [[0.294, -5.353, 5.769], [-6.928, -5.353, 5.769], [-3.072, -14.622, 5.769], [-1.389, -9.987, 5.769], [-6.187, -10.868, 5.77], [-4.504, -6.233, 5.77], [-2.821, -1.599, 5.77], [1.035, -10.868, 5.77], [0.666, -8.111, 5.5], [-6.556, -8.111, 5.5], [-4.874, -3.477, 5.5], [-1.017, -12.746, 5.5], [-5.973, -13.568, 6.568], [-4.29, -8.934, 6.568], [-2.607, -4.3, 6.568], [1.25, -13.568, 6.568], [-1.599, -7.289, 6.569], [0.084, -2.654, 6.569], [-4.965, -16.557, 6.569], [-3.282, -11.923, 6.569], [-0.653, -5.01, 7.984], [-7.876, -5.01, 7.984], [-4.019, -14.278, 7.984], [-2.336, -9.644, 7.984], [-5.235, -11.211, 7.984], [-3.552, -6.577, 7.984], [-1.869, -1.943, 7.984], [-6.918, -15.846, 7.984], [1.085, -6.959, 7.965], [-6.137, -6.959, 7.965], [-4.454, -2.325, 7.965], [-0.598, -11.594, 7.965], [0.249, -9.26, 7.967], [-6.973, -9.26, 7.967], [-5.29, -4.625, 7.967], [-1.434, -13.894, 7.967], [-1.571, -7.298, 9.3], [0.112, -2.663, 9.3], [-4.937, -16.566, 9.3], [-3.254, -11.932, 9.3], [-6.001, -13.557, 9.299], [-4.318, -8.922, 9.299], [-2.635, -4.288, 9.299], [1.222, -13.557, 9.299], [0.667, -8.109, 10.248], [-6.556, -8.109, 10.248], [-4.873, -3.475, 10.248], [-1.016, -12.743, 10.248], [-6.11, -10.895, 10.334], [-4.427, -6.26, 10.334], [-2.744, -1.626, 10.334], [1.112, -10.895, 10.334], [0.22, -5.326, 10.335], [-7.002, -5.326, 10.335], [-3.146, -14.594, 10.335], [-1.463, -9.96, 10.335], [-3.786, -10.427, 11.352], [-2.104, -5.793, 11.352], [-0.421, -1.159, 11.352], [-5.469, -15.062, 11.352], [-4.628, -12.744, 11.352], [-2.945, -8.11, 11.352], [-1.262, -3.476, 11.352], [-6.311, -17.379, 11.352], [-0.616, -7.648, 12.358], [-7.836, -7.646, 12.36], [-3.98, -16.912, 12.36], [-2.301, -12.283, 12.357], [-6.955, -13.209, 12.359], [-5.277, -8.579, 12.361], [-3.594, -3.943, 12.359], [0.265, -13.209, 12.358], [-7.394, -10.425, 12.472], [-5.716, -5.797, 12.475], [-1.863, -15.069, 12.47], [-0.175, -10.428, 12.464], [-5.143, -11.246, 13.39], [-3.469, -6.613, 13.381], [-1.783, -1.978, 13.379], [-6.824, -15.88, 13.384], [-0.742, -4.977, 13.378], [-7.961, -4.976, 13.383], [-4.115, -14.248, 13.39], [-2.433, -9.614, 13.382], [-1.488, -7.321, 14.738], [0.2, -2.688, 14.739], [-4.84, -16.614, 14.76], [-3.159, -11.976, 14.755], [-6.1, -13.524, 14.76], [-4.419, -8.883, 14.759], [-2.724, -4.267, 14.737], [1.137, -13.541, 14.739], [0.237, -9.274, 14.735], [-6.983, -9.271, 14.758], [-5.293, -4.647, 14.759], [-1.44, -13.918, 14.744], [-7.816, -11.579, 14.749], [-6.137, -6.945, 14.762], [-2.274, -16.224, 14.754], [-0.588, -11.589, 14.733], [-0.696, -4.998, 16.082], [-7.913, -4.98, 16.115], [-4.056, -14.272, 16.1], [-2.376, -9.643, 16.074], [-5.203, -11.224, 16.098], [-3.519, -6.611, 16.109], [-1.828, -1.966, 16.086], [-6.88, -15.857, 16.083], [-7.404, -10.427, 17.16], [-5.715, -5.794, 17.168], [-1.853, -15.069, 17.149], [-0.175, -10.432, 17.127], [-6.997, -13.197, 17.124], [-5.31, -8.582, 17.138], [-3.61, -3.946, 17.073], [0.244, -13.198, 17.066], [-0.595, -7.669, 17.067], [-7.825, -7.652, 17.077], [-3.947, -16.915, 17.136], [-2.255, -12.3, 17.113], [-4.624, -12.745, 18.097], [-2.911, -8.162, 18.109], [-1.267, -3.491, 18.096], [-6.347, -17.339, 18.127], [-3.751, -10.471, 18.085], [-2.084, -5.851, 18.116], [-0.443, -1.122, 18.124], [-5.5, -15.023, 18.097], [-11.281, -21.914, 19.765], [-3.594, -19.823, 19.883], [-7.213, -20.953, 20.241], [-4.794, -22.349, 19.742], [-2.332, -23.452, 20.204], [-8.782, -23.18, 20.248], [-6.296, -24.755, 19.738], [-3.762, -25.918, 20.102], [-1.174, -27.544, 20.076], [-9.97, -25.634, 20.295], [-7.571, -27.207, 19.906], [-5.074, -28.373, 19.979], [-2.626, -29.968, 20.18], [-8.823, -29.709, 19.995], [-6.333, -30.899, 19.919], [-6.058, -18.499, 20.288], [-9.74, -19.502, 19.758], [-2.802, -15.431, 22.144], [-4.13, -17.872, 22.218], [-7.972, -18.957, 22.235], [-5.408, -20.348, 22.254], [-3.002, -21.66, 22.225], [-9.285, -21.35, 22.211], [-6.735, -22.815, 22.2], [-4.327, -24.114, 22.148], [-1.816, -25.497, 22.203], [-10.628, -23.808, 22.244], [-8.057, -25.206, 22.238], [-5.648, -26.57, 22.152], [-3.133, -27.944, 22.196], [-9.349, -27.692, 22.223], [-6.934, -29.041, 22.114], [-4.508, -30.372, 22.218], [-8.218, -31.516, 22.153], [-11.152, -21.949, 24.327], [-3.563, -19.768, 24.327], [-7.358, -20.858, 24.327], [-4.878, -22.221, 24.327], [-2.4, -23.584, 24.327], [-8.673, -23.312, 24.327], [-6.194, -24.675, 24.327], [-3.715, -26.038, 24.327], [-1.236, -27.401, 24.327], [-9.989, -25.765, 24.327], [-7.51, -27.128, 24.327], [-5.031, -28.491, 24.327], [-2.552, -29.854, 24.327], [-8.826, -29.582, 24.327], [-6.347, -30.945, 24.327], [-6.042, -18.405, 24.327], [-9.836, -19.495, 24.327], [-2.828, -15.406, 26.364], [-4.144, -17.859, 26.364], [-7.939, -18.95, 26.364], [-5.46, -20.313, 26.364], [-2.981, -21.676, 26.364], [-9.255, -21.403, 26.364], [-6.776, -22.766, 26.364], [-4.297, -24.129, 26.364], [-1.818, -25.492, 26.364], [-10.571, -23.857, 26.364], [-8.092, -25.22, 26.364], [-5.613, -26.583, 26.364], [-3.134, -27.946, 26.364], [-9.408, -27.673, 26.364], [-6.928, -29.036, 26.364], [-4.45, -30.399, 26.364], [-8.244, -31.49, 26.364]]}, "run_times": ["search of a film's placings with PET-MAD (196 atoms): 222 s on 16 vCPUs (AMD EPYC).", "r²SCAN+rVV10 relaxation of a slab (196 atoms): 264 s on 60 vCPUs (AMD EPYC).", "r²SCAN+rVV10 relaxation of a slab, 4 runs (68 to 128 atoms): 71 to 884 s each on 16 vCPUs (AMD EPYC)."]}